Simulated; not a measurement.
{"formula": "Tl5AtBr8", "space_group": "I-4", "property": "relaxed structure and formation energy", "method": {"name": "r²SCAN+rVV10", "program": "our DFT code", "known_error": "On compounds with a large volume per atom in our tests, it missed measured formation enthalpies by 0.06 eV per atom and volumes by 1.7% on average."}, "notes": ["A learned potential took the relaxation's first steps, and DFT finished it. No distortion of lower symmetry was looked for, except any that an order of spins or orbitals brings, so the crystal may be unstable against one.", "The values with spin–orbit coupling rest on a further run, with no atom moved. All the others leave it out. In our tests on six compounds, our DFT code and VASP differed by 0.01 eV per atom on average in the coupling's effect on the formation energy.", "The hull is built from a list of measured and predicted phases of these elements, in the same method. Most of those were relaxed by a learned potential and then loosely by DFT, which in a few left the potential's cell as it was.", "A label such as Tl1 counts that element's sites, in the structure's order.", "Our list of phases has no other structure of this formula, so none was compared.", "Nearly all the compounds of At from which the hull is built are copies of like elements' compounds, so a missing competing phase is likelier than usual.", "Spin–orbit coupling, left out unless a result names it, is strong in At. In our r²SCAN tests it raised four astatides' formation energies by 0.2 eV per At atom, lowered KAtF₄'s by as much, and narrowed the astatides' gaps by up to 0.9 eV.", "Astatine has no stable isotope, so this crystal is radioactive.", "Its two gaps alone don't show whether spin–orbit coupling has inverted the bands.", "Without spin–orbit coupling, the gap in r²SCAN+rVV10 of a halide of Tl or Pb is typically about 10% too narrow.", "With spin–orbit coupling a gap in r²SCAN+rVV10 is usually too narrow, unless the bands are inverted, so it needn't be nearer the real one than the gap without."], "values": {"formation_energy_eV_per_atom": -0.722, "energy_above_hull_meV_per_atom": 25, "band_gap_eV": 1.2, "gap_is_direct": true, "least_direct_gap_eV": 1.2, "density_g_per_cm3": 6.54, "volume_Å3_per_atom": 33.93, "magnetic_order": "none", "formation_energy_with_spin_orbit_eV_per_atom": -0.678, "band_gap_with_spin_orbit_eV": 0.92, "least_direct_gap_with_spin_orbit_eV": 0.92, "dimensions_of_bonding": 3, "is_polar": false, "nearest_neighbours_Å": {"At–Br": 2.76, "Tl–Br": 3.08}, "neighbours": {"Tl1": "8 Br (4 at 3.22 and 4 at 3.46 Å) [TlBr₈ triangular dodecahedron]", "Tl2": "7 Br at 3.08 to 3.66 Å [1 more Br at 3.98 Å]", "At": "4 Br at 2.76 Å", "Br1": "1 At at 2.76 Å and 4 Tl at 3.46 to 3.65 Å", "Br2": "5 Tl (4 at 3.08 to 3.22 and 1 at 3.66 Å)"}, "lowest_mixture_of_other_formulas": [{"formula": "Tl2Br3", "space_group": "C2/c", "share_of_atoms": 0.893, "formation_energy_eV_per_atom": -0.826, "structure_is_from": "the Materials Project"}, {"formula": "AtBr", "space_group": "Cmcm", "share_of_atoms": 0.071, "formation_energy_eV_per_atom": -0.13, "structure_is_by_analogy": true}, {"formula": "At", "share_of_atoms": 0.036}], "energy_above_that_mixture_meV_per_atom": 25}, "structure": {"cell": {"a": 9.529, "c": 10.461}, "sites": [["Tl", "2a", 0, 0, 0], ["Tl", "8g", 0.112, 0.2676, 0.6033], ["At", "2c", 0, 0.5, 0.25], ["Br", "8g", 0.0559, 0.2159, 0.2615], ["Br", "8g", 0.0814, 0.3109, 0.9043]], "relaxed_in": "r²SCAN+rVV10", "before_relaxation": {"source": "a guess, made by putting other elements into another crystal's structure, with its cell estimated from like compounds, by learned potentials and a fit to DFT's volumes", "space_group": "I-4", "cell": {"a": 9.653, "c": 10.747}, "sites": [["Tl", "2a", 0, 0, 0], ["Tl", "8g", 0.1118, 0.2731, 0.6054], ["At", "2c", 0, 0.5, 0.25], ["Br", "8g", 0.054, 0.2159, 0.2583], ["Br", "8g", 0.0832, 0.3094, 0.8983]]}}, "notes_on_the_results": {"notes": ["Through its 8 Br, Tl1 shares faces with 4 Tl, edges with 4 Tl, and corners with 8 Tl and 4 At. Through its 7 Br, Tl2 shares a face with 1 Tl, edges with 8 Tl and 1 At, and corners with 6 Tl and 1 At. Through its 4 Br, At shares edges with 4 Tl, and corners with 8 Tl.", "The formation energy is relative to hcp Tl, solid At₂ (a calculated form, as the solid has never been made) and solid Br₂.", "The relaxed crystal is itself among the listed phases, one built by analogy with a form of Tl₅IBr₈.", "No moments survive from a start with parallel spins.", "The band gap is direct, at the zone-boundary point k = (0.5, 0.5, 0). Here k is in the reciprocal axes of the conventional cell."]}, "run_times": {"relaxation_and_ground_state": ["The learned potential PET-MAD, first guess at the structure, which DFT may not use (14 atoms): 10 s on 4 vCPUs (Intel Xeon).", "Our DFT code, r²SCAN+rVV10 single point, 2 runs (14 atoms): 30 s (16 k-points) and 1.7 min (3×3×3 k-mesh, spin-polarised) on 4 vCPUs (Intel Xeon).", "Our DFT code, r²SCAN+rVV10 relaxation, 2 runs (14 atoms): 37 s (96 k-points, 2 steps) and 2.1 min (3×3×3 k-mesh, 13 steps) on 16 vCPUs (Intel Xeon).", "Our DFT code, r²SCAN+rVV10 single point with band energies (14 atoms, 3×3×3 k-mesh, bands at 34 k-points): 24 s on 16 vCPUs (Intel Xeon).", "Our DFT code, r²SCAN+rVV10 single point with band energies (14 atoms, 3×3×3 k-mesh, bands at 16 k-points): 54 s on 4 vCPUs (Intel Xeon).", "Our DFT code, r²SCAN+rVV10+SOC single point with band energies, 2 runs (14 atoms, 16 k-points): 77 s (bands at 10 k-points) and 13 min (with a search for the band edges over many further k-points) on 16 vCPUs (Intel Xeon).", "Together these used 4.9 vCPU-hours."]}}